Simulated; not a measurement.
{"formula": "BaAgZnF7", "space_group": "P2_1/c", "property": "band gap and magnetic moments under pressure", "method": {"name": "r²SCAN, from cells of slightly less and more volume with the shape and atoms relaxed, at 0 K", "program": "dft", "known_error": "In our tests of r²SCAN on nine mostly stiff crystals without moments, the gap's dE/d ln V was on average 1.0 eV from the measured one and its dE/dP 7 meV per GPa, though a soft crystal's error per GPa can be many times that, and those tests say nothing of a magnet's slopes."}, "notes": ["The remaining notes are on the crystal's structure and ground state.", "r²SCAN can choose the wrong magnetic order, or give one to a crystal that really has none."], "caution": "Some of these results are doubtful; see the notes after them.", "structure": {"cell": {"a": 5.654, "b": 10.05, "c": 9.727, "beta": 92.89}, "sites": [["Ag", "4e", 0.1943, 0.1103, 0.3166], ["Ba", "4e", 0.264, 0.6795, 0.4966], ["Zn", "4e", 0.3083, 0.1052, 0.6925], ["F", "4e", 0.019, 0.2145, 0.7532], ["F", "4e", 0.1007, 0.0382, 0.1251], ["F", "4e", 0.1326, 0.5516, 0.1183], ["F", "4e", 0.2568, 0.2007, 0.5101], ["F", "4e", 0.3701, 0.5622, 0.8783], ["F", "4e", 0.3992, 0.0389, 0.8718], ["F", "4e", 0.4915, 0.2148, 0.2541]], "relaxed_in": "r²SCAN", "starting_structure": "a calculated one from the Materials Project"}, "values": {"gap_slope_with_pressure_meV_per_GPa": -5.9, "gap_slope_with_log_volume_eV": 0.35, "least_direct_gap_slope_with_log_volume_eV": 0.34, "log_moment_slope_with_log_volume": 0.0, "hydrostatic_bulk_modulus_GPa": 58.9}, "ground_state": {"method": "r²SCAN", "program": "dft", "energy_above_hull_meV_per_atom": 22, "band_gap_eV": 1.14, "magnetic_order": "antiferromagnetic"}, "notes_on_the_results": {"notes": ["With 2% less and more volume (steps of 0.02 in ln V), and the shape and atoms relaxed, in the same magnetic order, the pressure changes by +1.26 and −1.10 GPa, which is a bulk modulus of 58.9 GPa. Each 1% of volume changes a by 0.43%, b by 0.29% and c by 0.28%, and the angles too.", "The r²SCAN gap changes by −7 meV when squeezed and by +7 meV when stretched, so dE/d ln V is 0.35 eV and dE/dP is −5.9 meV per GPa.", "The least direct gap changes by −7 meV when squeezed and by +7 meV when stretched, so its dE/d ln V is 0.34 eV and its dE/dP is −5.7 meV per GPa.", "The integral of the spin density's size, which is 0.21 μB per atom, changes by −0.01% when squeezed and by 0.00% when stretched, so d ln m/d ln V is 0.00.", "A slope of under 1 eV in the volume is within the method's error, so even its sign is unsure.", "The remaining notes are on the crystal's structure and ground state.", "Without a U, the gap in r²SCAN of a compound with moments on an open d shell can be several times too narrow."]}, "run_times": {"this_property": ["r²SCAN relaxation in a fixed cell, 7 runs (40 atoms, 72 k-points, spin-polarised): from 62 s (2 steps) to 7.4 min (5 steps) on 16 vCPUs, summing to 19 min.", "r²SCAN single point with band energies, 3 runs (40 atoms, 72 k-points, bands at 76 k-points, spin-polarised): 93 s to 3.4 min each on 16 vCPUs, summing to 7.1 min.", "Together these used 7.1 vCPU-hours."]}}